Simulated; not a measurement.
{"formula": "Ba3Bi2TeO9", "space_group": "P-3c1", "property": "an insulator's optical gap, which is its quasiparticle gap less the exciton's binding", "method": {"name": "G₀W₀ with the Bethe–Salpeter equation, starting from the crystal as relaxed in r²SCAN", "program": "dft", "as_run": ["Optical gap by G₀W₀ and the Bethe–Salpeter equation, in the DFT code, from r²SCAN's states on its structure from r²SCAN. Spin–orbit coupling, phonons and the ions' screening are left out."], "by_quantity": ["optical gap: G₀W₀ and the Bethe–Salpeter equation, for the lowest exciton, which may be dark or indirect; estimated for the indirect exciton, with the direct one at 3.50 eV"], "in_general": "The lowest singlet exciton's binding energy is taken off G₀W₀'s gap from r²SCAN, which copper can make 1 eV too low. Spin–orbit coupling, phonons and the ions' screening are left out. The result missed 45 measured optical gaps above 3 eV by 0.4 eV on average, against HSE06's 0.8. It was 0.3 eV too high in d⁰ and f⁰ oxides under 5 eV, probably partly because our basis is incomplete, and averaged 0.3 too low above 5 eV. The DFT code calculates the quasiparticle levels and solves the equation. Our own scripts extrapolate both in k-points and basis, subtract the binding from the gap, and use the Wannier–Mott formula for an exciton that is too wide.", "caveats": ["No parameter was fitted to measurement, but r²SCAN is G₀W₀'s usual start here because it came nearest to measured gaps in tests, which may have included this crystal."]}, "notes": ["Optical gap by G₀W₀ and the Bethe–Salpeter equation, in the DFT code, from r²SCAN's states on its structure from r²SCAN. Spin–orbit coupling, phonons and the ions' screening are left out."], "values": {"optical_gap_by_G₀W₀_and_the_Bethe–Salpeter_equation_in_eV": "3.35 (estimated for the indirect exciton, with the direct one at 3.50 eV)", "energy_of_the_lowest_direct_exciton_by_G₀W₀_and_the_Bethe–Salpeter_equation_in_eV": 3.5, "excess_of_the_least_direct_gap_over_the_band_gap_by_G₀W₀_before_the_exciton_in_eV": 0.15, "binding_energy_of_the_exciton_that_the_optical_gap_counts_in_eV": 0.25, "band_gap_by_G₀W₀_before_the_exciton_in_eV": 3.6, "is_found_to_have_a_dark_or_weak_lowest_exciton_with_no_bright_line_within_0.4_eV_(counted_as_no_if_its_brightness_isn't_calculated)": false}, "structure": {"cell": {"a": 6.212, "c": 14.819}, "sites": [["Ba", "2a", 0, 0, 0.25], ["Ba", "4d", "1/3", "2/3", 0.081], ["Bi", "4d", "1/3", "2/3", 0.3324], ["Te", "2b", 0, 0, 0], ["O", "6f", 0.4459, 0, 0.25], ["O", "12g", 0.0759, 0.2857, 0.9248]], "relaxed_in": "r²SCAN", "starting_structure": "a measured one from the Crystallography Open Database"}, "notes_on_the_results": {"notes": ["Band gap by G₀W₀: 3.60 eV, indirect, from a point near k = (0.01, 0.25, 0.11) to Γ. At their nearest, the two edges' k-points lie 0.30 Å⁻¹ apart. The least direct gap is 3.75 eV, at Γ. Here k is in the reciprocal axes of the conventional cell.", "On r²SCAN's bands, all moved by one shift, the equation binds the lowest singlet exciton by 0.26 eV below the least direct gap, with an electronic permittivity of 4.61 in the random-phase approximation, after numerical corrections to the 0.29 and 0.25 eV that meshes of 32 and 72 k-points give. G₀W₀'s own levels, by a run on a coarse mesh, hardly change that.", "The lowest singlet is dark, with an oscillator strength under 0.0001 per nm³. It sets the optical gap all the same, since it can still absorb a little, by itself or with a phonon. The first bright line lies about 36 meV above it.", "Optical gap: 3.35 eV, with a numerical error of about 0.10 eV. That is an estimate of the indirect exciton's energy. Only the direct exciton is calculated, which lies at 3.50 eV, and the indirect one is taken to be bound as strongly. Light makes an indirect exciton only with a phonon, so absorption begins weakly.", "Spin–orbit coupling narrows r²SCAN's gap by 0.84 eV, which isn't included."], "on_the_method": {"caveats": ["Optical gap: 3.35 eV, with a numerical error of about 0.10 eV. That is an estimate of the indirect exciton's energy."], "uncertainty_of_the_calculation": {"optical gap": "0.1 eV"}}}, "run_times": {"this_calculation": ["G₀W₀@r²SCAN quasiparticle energies with their ground state (30 atoms, 4 k-points, 1,255 bands, 100 eV screening cutoff): 30 s on 4 vCPUs (Intel Xeon).", "G₀W₀@r²SCAN quasiparticle energies with their ground state, 3 runs (30 atoms): from 16 s (9 k-points, 1,255 bands, 100 eV screening cutoff) to 87 s (4 k-points, 2,529 bands, 165 eV screening cutoff) on 16 vCPUs, summing to 2.2 min.", "G₀W₀@r²SCAN quasiparticle energies with their ground state (30 atoms, 4 k-points, 4,860 bands, 260 eV screening cutoff): 2.3 min on 60 vCPUs (AMD EPYC).", "r²SCAN single point with band energies, 2 runs (30 atoms, 36 k-points, bands at 2 k-points): 11 to 15 s each on 4 vCPUs (Intel Xeon).", "r²SCAN single point with band energies, 2 runs (30 atoms, 72 k-points): 10 s (bands at 7 k-points) and 21 s (bands at 53 k-points) on 16 vCPUs.", "r²SCAN DFPT permittivity and Born charges with their ground state (30 atoms, 75 k-points, 144-point k-mesh for the field's response in a reduced basis): 5.5 min on 16 vCPUs (AMD EPYC).", "BSE@r²SCAN singlet and triplet excitons with their ground state and RPA screening, 5 runs (30 atoms): from 37 s (9 k-points, 24 valence and 7 conduction bands, 398 empty bands in the screening, 50 eV screening cutoff) to 10 min (72 k-points, 24 valence and 7 conduction bands, 398 empty bands in the screening, 50 eV screening cutoff) on 16 vCPUs, summing to 20 min.", "BSE@G₀W₀@r²SCAN singlet exciton with its quasiparticle energies and ground state (30 atoms, 32 k-points, 24 valence and 7 conduction bands, 1,125 empty bands in the screening, 100 eV screening cutoff): 52 min on 16 vCPUs (Intel Xeon).", "r²SCAN+SOC single point with band energies (30 atoms, 36 k-points, with a search for the band edges over many further k-points): 32 s on 16 vCPUs (AMD EPYC).", "Together these used 24 vCPU-hours."]}}